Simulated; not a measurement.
{"formula": "GdC2", "space_group": "I4/mmm", "property": "cell", "units": {"volume": "Å³ per atom", "a": "Å", "c": "Å"}, "notes": ["A calculated cell leaves out zero-point and thermal expansion, unless its method names them.", "The starting structure is a calculated one from the Materials Project, with 3 atoms in the primitive cell.", "Each ground state has the lowest of a few collinear magnetic orders, which needn't be the real crystal's.", "A method without structure_from relaxed the crystal itself. Its time sums all of its runs on this crystal, with any search of magnetic orders. A method with structure_from starts from that ground state, whose runs its time leaves out, and so does one with relaxed_again_from, which then relaxes the crystal by its own method. Runs on elements and free atoms, which many crystals share, are mostly left out too. Machines differ, so like runs' times can differ severalfold. K-points are counted before symmetry."], "calculated": {"learned potentials": [{"method": "MACE-MPA-0 (a learned potential that was trained on PBE), at its own relaxed structure and not DFT's", "program": "UPET 0.3.1; MACE 0.3.16; ASE 3.30", "calculation": "a look by learned potentials", "values": {"volume": 14.56}, "vCPU_hours": 0.17, "longest_run": "The learned potentials MACE-MPA-0, PET-OMat and PET-OMATPES, relaxation in each (22 atoms): 30 s on 4 vCPUs (Intel Xeon)", "time_is_shared_with": ["PET-OMATPES", "PET-OMat"]}, {"method": "PET-OMat (a learned potential that was trained on PBE), at its own relaxed structure and not DFT's", "program": "UPET 0.3.1; MACE 0.3.16; ASE 3.30", "calculation": "a look by learned potentials", "values": {"volume": 14.59}, "vCPU_hours": 0.17, "longest_run": "The learned potentials MACE-MPA-0, PET-OMat and PET-OMATPES, relaxation in each (22 atoms): 30 s on 4 vCPUs (Intel Xeon)", "time_is_shared_with": ["PET-OMATPES", "MACE-MPA-0"]}, {"method": "PET-OMATPES (a learned potential that was trained on r²SCAN), at its own relaxed structure and not DFT's", "program": "UPET 0.3.1; MACE 0.3.16; ASE 3.30", "calculation": "a look by learned potentials", "values": {"volume": 14.46}, "vCPU_hours": 0.17, "longest_run": "The learned potentials MACE-MPA-0, PET-OMat and PET-OMATPES, relaxation in each (22 atoms): 30 s on 4 vCPUs (Intel Xeon)", "time_is_shared_with": ["PET-OMat", "MACE-MPA-0"]}], "the local density approximation": [{"method": "LDA", "program": "our DFT code", "values": {"volume": 13.56, "a": 3.632, "c": 6.169}, "magnetic_order": "antiferromagnetic", "vCPU_hours": 0.18, "longest_run": "Our DFT code, LDA single point (6 atoms, 2,744 k-points, spin-polarised): 13 s on 4 vCPUs (AMD EPYC)"}], "GGAs": [{"method": "AM05", "program": "VASP 6.6.1", "values": {"volume": 13.99, "a": 3.676, "c": 6.214}, "magnetic_order": "antiferromagnetic"}, {"method": "BLYP", "program": "our DFT code", "values": {"volume": 15.39, "a": 3.82, "c": 6.327}, "magnetic_order": "antiferromagnetic", "vCPU_hours": 0.18, "longest_run": "Our DFT code, BLYP single point (6 atoms, 2,304 k-points, spin-polarised): 10 s on 4 vCPUs (AMD EPYC)"}, {"method": "PBE", "program": "VASP 6.6.1", "values": {"volume": 14.6, "a": 3.737, "c": 6.273}, "magnetic_order": "antiferromagnetic"}, {"method": "PBE", "program": "our DFT code", "values": {"volume": 14.58, "a": 3.735, "c": 6.269}, "magnetic_order": "antiferromagnetic", "vCPU_hours": 0.14, "longest_run": "Our DFT code, PBE single point (6 atoms, 2,400 k-points, spin-polarised): 9 s on 4 vCPUs (AMD EPYC)"}, {"method": "PBEsol", "program": "our DFT code", "values": {"volume": 13.95, "a": 3.67, "c": 6.214}, "magnetic_order": "antiferromagnetic", "vCPU_hours": 0.15, "longest_run": "Our DFT code, PBEsol single point (6 atoms, 2,744 k-points, spin-polarised): 11 s on 4 vCPUs (AMD EPYC)"}, {"method": "PBEsol", "program": "VASP 6.6.1", "values": {"volume": 13.96, "a": 3.672, "c": 6.212}, "magnetic_order": "antiferromagnetic"}, {"method": "revPBE", "program": "our DFT code", "values": {"volume": 14.91, "a": 3.769, "c": 6.298}, "magnetic_order": "antiferromagnetic", "vCPU_hours": 0.14, "longest_run": "Our DFT code, revPBE single point (6 atoms, 2,400 k-points, spin-polarised): 11 s on 4 vCPUs (AMD EPYC)"}, {"method": "RPBE", "program": "our DFT code", "values": {"volume": 15.03, "a": 3.781, "c": 6.309}, "magnetic_order": "antiferromagnetic", "vCPU_hours": 0.16, "longest_run": "Our DFT code, RPBE single point (6 atoms, 2,400 k-points, spin-polarised): 11 s on 4 vCPUs (AMD EPYC)"}], "GGAs with dispersion forces": [{"method": "BEEF-vdW", "program": "VASP 6.6.1", "values": {"volume": 14.93, "a": 3.767, "c": 6.31}, "magnetic_order": "antiferromagnetic"}, {"method": "optB86b-vdW", "program": "VASP 6.6.1", "values": {"volume": 14.29, "a": 3.703, "c": 6.255}, "magnetic_order": "antiferromagnetic"}, {"method": "optB88-vdW", "program": "VASP 6.6.1", "values": {"volume": 14.55, "a": 3.73, "c": 6.274}, "magnetic_order": "antiferromagnetic"}, {"method": "PBE+D3", "program": "our DFT code", "values": {"volume": 14.14, "a": 3.691, "c": 6.23}, "magnetic_order": "antiferromagnetic", "vCPU_hours": 0.16, "longest_run": "Our DFT code, PBE+D3 relaxation (3 atoms, 5,488 k-points, spin-polarised, 6 steps): 12 s on 16 vCPUs (Intel Xeon)"}, {"method": "rev-vdW-DF2", "program": "VASP 6.6.1", "values": {"volume": 14.33, "a": 3.707, "c": 6.258}, "magnetic_order": "antiferromagnetic"}, {"method": "revPBE+D3", "program": "our DFT code", "values": {"volume": 14.06, "a": 3.682, "c": 6.222}, "magnetic_order": "antiferromagnetic", "vCPU_hours": 0.14, "longest_run": "Our DFT code, revPBE+D3 single point (6 atoms, 2,744 k-points, spin-polarised): 11 s on 4 vCPUs (AMD EPYC)"}, {"method": "rVV10", "program": "VASP 6.6.1", "values": {"volume": 14.84, "a": 3.759, "c": 6.303}, "magnetic_order": "antiferromagnetic"}, {"method": "vdW-DF-cx", "program": "VASP 6.6.1", "values": {"volume": 14.12, "a": 3.686, "c": 6.237}, "magnetic_order": "antiferromagnetic"}, {"method": "vdW-DF2", "program": "VASP 6.6.1", "values": {"volume": 15.79, "a": 3.852, "c": 6.384}, "magnetic_order": "antiferromagnetic"}, {"method": "vdW-DF3-opt2", "program": "VASP 6.6.1", "values": {"volume": 14.26, "a": 3.701, "c": 6.249}, "magnetic_order": "antiferromagnetic"}], "meta-GGAs": [{"method": "LAK", "program": "VASP 6.6.1", "values": {"volume": 14.95, "a": 3.769, "c": 6.315}, "magnetic_order": "antiferromagnetic"}, {"method": "r²SCAN", "program": "our DFT code", "values": {"volume": 14.48, "a": 3.723, "c": 6.266}, "magnetic_order": "antiferromagnetic", "vCPU_hours": 0.31, "longest_run": "Our DFT code, r²SCAN relaxation (3 atoms, 5,488 k-points, spin-polarised, 5 steps): 33 s on 4 vCPUs (Intel Xeon 6975P-C)"}, {"method": "r²SCAN", "program": "VASP 6.6.1", "values": {"volume": 14.48, "a": 3.724, "c": 6.263}, "magnetic_order": "antiferromagnetic"}, {"method": "r²SCAN", "program": "ABINIT 10.8.3", "values": {"volume": 14.62, "a": 3.739, "c": 6.275}, "magnetic_order": "antiferromagnetic"}, {"method": "r²SCAN+D3", "program": "our DFT code", "values": {"volume": 14.28, "a": 3.703, "c": 6.249}, "magnetic_order": "antiferromagnetic", "vCPU_hours": 0.18, "longest_run": "Our DFT code, r²SCAN+D3 single point (12 atoms, 216 k-points, spin-polarised, light settings): 10 s on 4 vCPUs (AMD EPYC)"}, {"method": "r²SCAN+D4", "program": "our DFT code", "values": {"volume": 14.34, "a": 3.709, "c": 6.254}, "magnetic_order": "antiferromagnetic", "vCPU_hours": 0.18, "longest_run": "Our DFT code, r²SCAN+D4 single point (12 atoms, 216 k-points, spin-polarised, light settings): 11 s on 4 vCPUs (AMD EPYC)"}, {"method": "r²SCAN+rVV10", "program": "our DFT code", "values": {"volume": 14.32, "a": 3.707, "c": 6.25}, "magnetic_order": "antiferromagnetic", "vCPU_hours": 0.28, "longest_run": "Our DFT code, r²SCAN+rVV10 relaxation (6 atoms, 2,744 k-points, spin-polarised, 4 steps): 12 s on 16 vCPUs (AMD EPYC)"}], "hybrid functionals": [{"method": "B3LYP", "program": "our DFT code", "values": {"volume": 15.03, "a": 3.788, "c": 6.286}, "magnetic_order": "antiferromagnetic, undecided", "vCPU_hours": 5.7, "longest_run": "Our DFT code, B3LYP relaxation (6 atoms, 432 k-points, spin-polarised, 6 steps): 9.4 min on 16 vCPUs (Intel Xeon)"}, {"method": "HSE06", "program": "our DFT code", "values": {"volume": 14.48, "a": 3.728, "c": 6.25}, "magnetic_order": "antiferromagnetic, undecided", "vCPU_hours": 3.8, "longest_run": "Our DFT code, HSE06 relaxation (6 atoms, 432 k-points, spin-polarised, 5 steps): 4.8 min on 16 vCPUs (AMD EPYC)"}, {"method": "HSE06+D3", "program": "our DFT code", "values": {"volume": 13.95, "a": 3.673, "c": 6.204}, "magnetic_order": "antiferromagnetic, undecided", "vCPU_hours": 3.9, "longest_run": "Our DFT code, HSE06+D3 relaxation (6 atoms, 432 k-points, spin-polarised, 5 steps): 5.2 min on 16 vCPUs (AMD EPYC)"}, {"method": "HSEsol", "program": "our DFT code", "values": {"volume": 14.1, "a": 3.688, "c": 6.218}, "magnetic_order": "antiferromagnetic, undecided", "vCPU_hours": 3.9, "longest_run": "Our DFT code, HSEsol relaxation (6 atoms, 432 k-points, spin-polarised, 5 steps): 4.7 min on 16 vCPUs (AMD EPYC)"}, {"method": "PBE0", "program": "our DFT code", "values": {"volume": 14.47, "a": 3.727, "c": 6.249}, "magnetic_order": "antiferromagnetic, undecided", "vCPU_hours": 5.5, "longest_run": "Our DFT code, PBE0 relaxation (6 atoms, 432 k-points, spin-polarised, 5 steps): 8.9 min on 16 vCPUs (Intel Xeon)"}, {"method": "r²SCAN0", "program": "our DFT code", "values": {"volume": 14.51, "a": 3.731, "c": 6.254}, "magnetic_order": "antiferromagnetic, undecided", "vCPU_hours": 4.4, "longest_run": "Our DFT code, r²SCAN0 relaxation (6 atoms, 432 k-points, spin-polarised, 5 steps): 4.8 min on 16 vCPUs (AMD EPYC)"}, {"method": "r²SCANh", "program": "our DFT code", "values": {"volume": 14.49, "a": 3.728, "c": 6.257}, "magnetic_order": "antiferromagnetic, undecided", "vCPU_hours": 3.8, "longest_run": "Our DFT code, r²SCANh relaxation (6 atoms, 432 k-points, spin-polarised, 5 steps): 5.6 min on 16 vCPUs (AMD EPYC)"}]}, "without_a_value": [{"methods": ["SCAN in VASP"], "why": "Our set-up doesn't run it."}, {"methods": ["revTPSS in VASP"], "why": "Our set-up doesn't run it."}, {"methods": ["MS2 in VASP"], "why": "Our set-up doesn't run it."}, {"methods": ["r²SCAN-L in VASP"], "why": "Our set-up doesn't run it."}, {"methods": ["OFR2 in VASP"], "why": "Our set-up doesn't run it."}]}